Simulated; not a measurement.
{"material": "amorphous SiO₂/largely crystalline HfO₂ with an oxide layer of 50% Be and 50% In", "family": "dipole layers between amorphous silica and largely crystalline hafnia", "design": {"dopant": "Be", "codopant": "In", "share": 50}, "added_cations_1e14_per_cm2": {"Be": 3.63, "In": 3.63}, "method": "Learned potentials made this structure. NEP89 quenched the two films, and PET-MAD relaxed them, and then, with every mass set to 25 u, melted the middle of the stack at 5000 K, held it at 3200 K for 4.5 ps, cooled it to 1400 K in 9 ps and then to 100 K, and relaxed it. r²SCAN at 500 eV (PAW, Γ point, dipole correction) then relaxed it for up to 12 steps, towards 0.12 eV/Å. Atoms tagged 0 stayed where the potentials put them, and those tagged 2 moved as one body. The undoped stacks' and crystalline oxides' values were calculated beforehand in the DFT code, with the same PAW files. A threshold shift is the vacuum step of a blank, which is the same stack with a layer of HfO₂, less this stack's.", "check_against_measurements": "This method missed its check: for six elements, differences between mean shifts were 0.32 V off, where 0.25 was allowed and predicting no change gives 0.44. That supports a large change's direction, and not its size. The other quantities are unchecked. No measured shift was compared for Be. No measured shift was compared for In.", "limits": "There is no silicon channel, gate metal or fixed charge, and the layer was put at the interface by hand. The potentials have no explicit long-range electrostatics. PET-MAD's energies favour large dipoles more than r²SCAN's do, so it probably exaggerates differences between layers. The slab's free faces can set its gap. The melt's height is fixed by an assumed volume for each oxide, which the added thickness mostly repeats.", "note": "This is one small glass. Its step scatters from glass to glass by 0.6 to 1.2 V, depending on the layer, so only the mean of many is a prediction. A state's shares are as the DFT code divides it among the atoms, and another division would give other shares.", "zero_of_the_shifts": "The blank only adds HfO₂ to HfO₂, which should shift nothing, yet its vacuum step lies 0.26 ± 0.05 V from that of the stack with no layer, for an unknown cause. So the zero of these shifts is unsure by about that much, and those from the blank were mostly more negative than the measured ones. This layer's mean shift is negative from the blank and positive from the stack with no layer, so the calculation doesn't show which way it moves a threshold.", "threshold_shift_of_all_cells_V": {"mean": -0.078, "standard_error": 0.077, "cells": 125, "mean_from_the_stack_with_no_layer": 0.182}, "r2SCAN": {"vacuum_step_hafnia_less_silica_eV": -1.361, "slab_gap_eV": 3.805, "highest_filled_state_shares": {"O": 0.94, "Si": 0.01, "Hf": 0.04, "Be": 0.0, "In": 0.01}, "lowest_empty_state_shares": {"O": 0.52, "Si": 0.05, "Hf": 0.04, "Be": 0.02, "In": 0.37}, "threshold_shift_V": 0.095, "largest_force_left_eV_per_angstrom": 0.1, "dopants": {"Be": {"effective_coordination_number": 3.45, "oxygen_bond_angstrom": 1.596, "share_of_its_oxygens_on_Si": 0.73, "share_of_its_oxygens_on_Hf": 0.27}, "In": {"effective_coordination_number": 4.48, "oxygen_bond_angstrom": 2.117, "share_of_its_oxygens_on_Si": 0.71, "share_of_its_oxygens_on_Hf": 0.35}}, "Si_O_Si_bridges": 39, "oxygens_on_one_Si": 18, "O_O_bonds": 0}, "structure_from_the_learned_potentials": {"cell_angstrom": [10.5, 10.5, 28.0], "elements": "O O Si O O O O O O Si Si O Si Si Si O O O Si O O O Si O O O Si Si O O Si O O O Si O Si O O Si O O O O O Si O Si O Si Si O O Si Si Si O O O O O Si O O O O Si Si O O O O Hf O O Hf Hf O O Hf O O O Hf O O O O O O O O O Hf O O O Hf Hf O O Hf O Hf O O Hf O Hf O Hf O O O Hf O Hf Hf O O O O O Hf Hf O Hf Hf Hf Hf O O O O O O Hf O O O O Hf O O O O O Be Be Be O O O O Be O In In In In O O", "tags": "011110111000001011111011111000010110111000100010011000110110111011010101211221211111222112112222112221111222212121111222221121121111112211222222111111111111111111", "positions_angstrom": [[4.499, 5.243, 7.963], [2.062, 2.831, 9.649], [4.126, 1.025, 15.881], [7.436, 4.703, 17.412], [3.1, 8.173, 12.022], [5.368, 9.921, 7.793], [8.11, 2.488, 11.553], [7.674, 8.595, 13.083], [7.452, 4.93, 10.903], [0.792, 3.009, 8.613], [7.914, 2.068, 6.339], [8.447, 5.785, 8.472], [2.76, 0.124, 5.599], [0.438, 2.083, 5.828], [7.588, 6.128, 9.815], [2.792, 8.955, 5.185], [9.982, 4.06, 12.405], [8.237, 7.32, 10.667], [7.586, 9.04, 14.664], [6.039, 6.386, 9.454], [9.229, 9.551, 11.287], [0.823, 3.657, 5.444], [3.9, 6.754, 12.006], [6.201, 0.943, 9.795], [5.736, 3.878, 12.572], [4.789, 9.881, 11.507], [0.871, 0.753, 12.512], [3.788, 9.513, 7.986], [1.086, 4.467, 7.894], [6.609, 2.054, 5.334], [2.963, 7.455, 6.016], [3.624, 6.401, 10.417], [4.731, 3.863, 5.709], [3.994, 1.703, 10.931], [4.643, 5.53, 9.516], [4.02, 1.155, 5.18], [3.229, 3.112, 10.77], [7.423, 2.687, 14.095], [5.563, 6.492, 12.188], [8.201, 5.135, 7.015], [9.337, 1.757, 5.586], [6.716, 5.608, 6.446], [10.367, 1.481, 11.468], [8.079, 3.522, 7.043], [2.84, 0.066, 7.218], [6.01, 0.874, 8.208], [6.252, 1.208, 12.394], [5.057, 2.26, 5.866], [9.622, 5.495, 6.245], [9.649, 2.984, 11.257], [5.308, 0.849, 11.15], [3.342, 8.028, 7.493], [1.396, 0.926, 5.138], [5.08, 5.308, 6.434], [3.242, 9.526, 11.159], [7.126, 1.542, 15.187], [7.493, 1.018, 7.53], [2.064, 10.495, 11.753], [4.066, 10.352, 17.054], [1.676, 6.366, 6.033], [4.42, 4.064, 10.177], [6.597, 5.231, 12.263], [10.015, 3.21, 9.659], [4.261, 6.503, 5.635], [3.25, 9.529, 9.536], [0.487, 2.325, 16.767], [0.707, 5.04, 6.382], [8.819, 8.137, 11.936], [0.707, 1.94, 7.41], [2.726, 3.504, 12.263], [5.08, 1.998, 7.479], [7.689, 5.275, 13.47], [9.138, 4.631, 21.323], [5.57, 10.133, 19.163], [9.16, 7.397, 19.101], [3.886, 2.045, 22.428], [7.386, 2.046, 22.43], [3.872, 7.79, 17.219], [5.635, 5.994, 22.803], [2.083, 8.764, 17.442], [2.21, 10.165, 19.074], [2.973, 0.871, 14.86], [7.452, 7.567, 17.3], [9.116, 8.765, 17.59], [0.382, 8.768, 21.047], [9.139, 3.189, 22.852], [3.886, 8.767, 21.044], [2.45, 3.749, 15.006], [5.727, 2.172, 18.711], [3.89, 6.046, 20.844], [7.551, 2.161, 16.643], [1.082, 1.954, 13.599], [7.38, 8.766, 21.045], [9.13, 9.88, 21.33], [7.384, 6.047, 20.844], [9.131, 0.746, 22.802], [2.131, 4.866, 19.124], [0.399, 6.219, 18.752], [5.634, 9.884, 21.333], [7.39, 3.517, 21.036], [2.135, 3.187, 22.846], [0.395, 1.107, 18.687], [5.587, 4.879, 19.171], [5.612, 3.801, 17.395], [9.236, 4.869, 19.12], [0.386, 6.048, 20.843], [5.638, 4.634, 21.321], [5.634, 0.749, 22.809], [0.383, 7.29, 22.433], [9.183, 10.176, 19.204], [3.884, 7.292, 22.433], [5.57, 1.151, 15.231], [9.13, 8.435, 22.857], [5.646, 7.362, 18.954], [9.253, 3.734, 17.148], [2.121, 7.399, 18.996], [7.434, 6.217, 18.783], [0.384, 2.044, 22.426], [2.134, 5.992, 22.799], [3.888, 3.516, 21.034], [2.134, 0.745, 22.8], [0.382, 0.797, 20.843], [8.98, 8.589, 15.411], [7.454, 1.015, 18.691], [7.38, 7.291, 22.434], [2.177, 2.208, 18.708], [2.143, 3.706, 17.192], [2.134, 9.879, 21.328], [5.738, 8.753, 17.417], [3.865, 6.316, 18.739], [0.466, 4.883, 17.155], [9.156, 2.199, 18.659], [3.874, 4.905, 17.225], [6.189, 8.766, 15.369], [3.892, 0.797, 20.845], [2.134, 8.434, 22.855], [3.939, 1.047, 18.787], [0.304, 10.252, 17.189], [7.381, 0.797, 20.846], [0.386, 3.517, 21.032], [5.631, 8.438, 22.862], [2.138, 4.631, 21.321], [9.134, 5.994, 22.801], [5.637, 3.191, 22.848], [7.429, 10.1, 17.328], [3.961, 2.336, 16.899], [8.996, 4.286, 15.198], [6.813, 2.676, 12.608], [9.174, 4.593, 13.617], [1.958, 3.194, 13.595], [5.864, 4.292, 15.394], [7.869, 0.228, 14.508], [3.296, 6.006, 13.271], [0.35, 7.649, 17.244], [7.368, 4.251, 14.739], [1.755, 8.98, 15.418], [0.975, 0.691, 15.36], [8.284, 0.501, 12.246], [4.222, 4.424, 14.11], [0.306, 8.219, 14.295], [9.971, 7.31, 12.724], [0.064, 10.27, 13.569]]}, "structure_after_r2SCAN": {"cell_angstrom": [10.5, 10.5, 28.0], "elements": "O O Si O O O O O O Si Si O Si Si Si O O O Si O O O Si O O O Si Si O O Si O O O Si O Si O O Si O O O O O Si O Si O Si Si O O Si Si Si O O O O O Si O O O O Si Si O O O O Hf O O Hf Hf O O Hf O O O Hf O O O O O O O O O Hf O O O Hf Hf O O Hf O Hf O O Hf O Hf O Hf O O O Hf O Hf Hf O O O O O Hf Hf O Hf Hf Hf Hf O O O O O O Hf O O O O Hf O O O O O Be Be Be O O O O Be O In In In In O O", "tags": "011110111000001011111011111000010110111000100010011000110110111011010101211221211111222112112222112221111222212121111222221121121111112211222222111111111111111111", "positions_angstrom": [[4.499, 5.243, 7.963], [2.088, 2.826, 9.63], [4.56, 0.745, 15.635], [7.9, 4.354, 17.233], [3.182, 8.11, 12.061], [5.368, 9.921, 7.793], [8.176, 2.467, 11.402], [8.041, 8.458, 12.854], [7.61, 5.004, 10.914], [0.792, 3.009, 8.613], [7.914, 2.068, 6.339], [8.447, 5.785, 8.472], [2.76, 0.124, 5.599], [0.438, 2.083, 5.828], [7.634, 6.165, 9.795], [2.792, 8.955, 5.185], [10.151, 4.028, 12.281], [8.361, 7.409, 10.465], [8.06, 8.866, 14.434], [6.071, 6.372, 9.484], [9.508, 9.568, 11.061], [0.823, 3.657, 5.444], [4.035, 6.697, 12.084], [6.247, 0.896, 9.788], [5.936, 3.85, 12.549], [4.865, 9.824, 11.503], [1.0, 0.692, 12.404], [3.788, 9.513, 7.986], [1.086, 4.467, 7.894], [6.609, 2.054, 5.334], [2.963, 7.455, 6.016], [3.726, 6.293, 10.52], [4.731, 3.863, 5.709], [4.047, 1.652, 10.89], [4.707, 5.477, 9.521], [4.02, 1.155, 5.18], [3.311, 3.078, 10.7], [7.744, 2.55, 13.931], [5.705, 6.453, 12.262], [8.201, 5.135, 7.015], [9.337, 1.757, 5.586], [6.716, 5.608, 6.446], [10.43, 1.454, 11.457], [8.079, 3.522, 7.043], [2.84, 0.066, 7.218], [6.01, 0.874, 8.208], [6.364, 1.154, 12.335], [5.057, 2.26, 5.866], [9.622, 5.495, 6.245], [9.72, 2.954, 11.194], [5.355, 0.803, 11.141], [3.342, 8.028, 7.493], [1.396, 0.926, 5.138], [5.08, 5.308, 6.434], [3.333, 9.44, 11.143], [7.565, 1.339, 14.972], [7.493, 1.018, 7.53], [2.153, 10.449, 11.583], [4.477, 10.031, 16.764], [1.676, 6.366, 6.033], [4.537, 3.975, 10.097], [6.789, 5.221, 12.294], [10.014, 3.167, 9.601], [4.261, 6.503, 5.635], [3.326, 9.438, 9.535], [0.959, 2.014, 16.592], [0.707, 5.04, 6.382], [9.154, 8.116, 11.668], [0.707, 1.94, 7.41], [2.882, 3.534, 12.181], [5.08, 1.998, 7.479], [7.935, 5.214, 13.454], [9.661, 4.262, 21.057], [6.071, 9.772, 18.875], [9.67, 7.065, 18.819], [4.409, 1.676, 22.163], [7.909, 1.677, 22.165], [4.394, 7.458, 16.942], [6.158, 5.625, 22.538], [2.606, 8.44, 17.144], [2.726, 9.796, 18.818], [3.432, 0.672, 14.567], [7.96, 7.247, 17.023], [9.636, 8.441, 17.295], [0.905, 8.399, 20.781], [9.662, 2.82, 22.587], [4.409, 8.398, 20.778], [2.823, 3.517, 14.902], [6.216, 1.804, 18.471], [4.413, 5.677, 20.579], [8.057, 1.881, 16.426], [1.358, 1.835, 13.5], [7.903, 8.397, 20.78], [9.654, 9.511, 21.064], [7.907, 5.678, 20.579], [9.654, 0.377, 22.537], [2.628, 4.528, 18.89], [0.902, 5.912, 18.49], [6.157, 9.515, 21.068], [7.913, 3.148, 20.771], [2.658, 2.818, 22.581], [0.878, 0.764, 18.464], [6.061, 4.542, 18.941], [6.078, 3.465, 17.216], [9.747, 4.53, 18.87], [0.909, 5.679, 20.578], [6.162, 4.265, 21.056], [6.158, 0.38, 22.544], [0.906, 6.922, 22.168], [9.697, 9.82, 18.942], [4.407, 6.923, 22.167], [6.038, 0.89, 15.097], [9.653, 8.066, 22.592], [6.161, 7.025, 18.688], [9.732, 3.428, 16.946], [2.629, 7.069, 18.712], [7.939, 5.907, 18.525], [0.907, 1.675, 22.161], [2.657, 5.623, 22.534], [4.411, 3.147, 20.769], [2.657, 0.376, 22.534], [0.905, 0.428, 20.578], [9.464, 8.362, 15.121], [7.958, 0.677, 18.443], [7.904, 6.922, 22.168], [2.663, 1.85, 18.526], [2.601, 3.382, 17.037], [2.657, 9.51, 21.062], [6.251, 8.431, 17.148], [4.373, 6.004, 18.485], [0.944, 4.57, 16.929], [9.644, 1.859, 18.447], [4.338, 4.59, 17.001], [6.67, 8.537, 15.13], [4.415, 0.428, 20.58], [2.657, 8.066, 22.59], [4.418, 0.687, 18.534], [0.819, 9.932, 16.954], [7.904, 0.428, 20.581], [0.909, 3.148, 20.767], [6.154, 8.069, 22.596], [2.661, 4.262, 21.056], [9.658, 5.625, 22.536], [6.16, 2.822, 22.582], [7.959, 9.792, 17.057], [4.395, 2.02, 16.696], [9.36, 4.106, 15.044], [6.976, 2.618, 12.522], [9.43, 4.529, 13.522], [2.262, 3.056, 13.506], [6.243, 4.106, 15.28], [8.29, 0.059, 14.235], [3.461, 5.982, 13.389], [0.865, 7.328, 16.962], [7.718, 4.087, 14.645], [2.235, 8.723, 15.136], [1.46, 0.421, 15.156], [8.354, 0.422, 11.942], [4.518, 4.414, 14.156], [0.82, 8.043, 13.902], [10.373, 7.271, 12.311], [0.388, 10.1, 13.454]]}, "run_times": ["melt and quench of 2 cells with the learned potential PET-MAD, 64 runs (162 atoms): 2,107 to 5,176 s each on 4 vCPUs (AMD EPYC, Intel Xeon).", "r²SCAN relaxation, 128 runs (162 atoms): 114 to 849 s each on 16 vCPUs (AMD EPYC, Intel Xeon).", "HSE06 single point, 4 runs (162 atoms): 663 to 802 s each on 16 vCPUs (Intel Xeon)."]}